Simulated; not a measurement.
{"formula": "Ba2VO4", "space_group": "I4/mmm", "property": "Bader charges", "method": {"name": "r²SCAN+U (U = 1 eV on V), with Bader's analysis of the density", "program": "our DFT code", "known_error": "In our tests on over 100 crystals, our DFT code's and VASP's mean charges of an element differed by 0.01 e in the median, and by about 0.3 e at most, in perchlorates, where our DFT code's match a calculation with all the electrons."}, "notes": ["A Bader charge is not an oxidation state: in a salt it's usually smaller, and in an alloy it also counts how the atoms share the space.", "Our own script averages the atoms' charges, and gives any maximum of the density on a bond between two like atoms of a non-metal or metalloid to those atoms.", "The remaining notes are on the crystal's structure and ground state.", "r²SCAN+U can choose the wrong magnetic order, or give one to a crystal that really has none.", "A U can give moments to a compound with one d electron that really has none, as it does the metal SrVO₃, and VO₂, whose ions really pair."], "caution": "The crystal's structure or ground state is in some doubt; see the notes after the results.", "values": {"mean_charges_e": {"Ba": 1.54, "V": 2.18, "O": -1.32}, "mean_basin_volumes_Å3": {"Ba": 23.1, "V": 6.9, "O": 13.3}}, "structure": {"cell": {"a": 4.037, "c": 13.047}, "sites": [["Ba", "4e", 0, 0, 0.3596], ["V", "2a", 0, 0, 0], ["O", "4c", 0, 0.5, 0], ["O", "4e", 0, 0, 0.1441]], "relaxed_in": "r²SCAN+U (U = 1 eV on V)", "starting_structure": "a calculated one from the Alexandria database"}, "ground_state": {"method": "r²SCAN+U", "program": "our DFT code", "energy_above_hull_meV_per_atom": 21, "magnetic_order": "antiferromagnetic"}, "notes_on_the_results": {"notes": ["The remaining notes are on the crystal's structure and ground state.", "The crystal lies 21 meV per atom above another structure of this formula, one from the Materials Project in space group P2_1/c.", "The lowest calculated mixture of competing phases rests on the fitted energy of V, with which that metal's compounds are usually off by 0.1 eV for each of its atoms, and seldom by over 0.3. Alloys and other metal-rich compounds of V are left out in r²SCAN+U, and one of them might lower the mixture."]}, "run_times": {"this_property": ["Our DFT code, r²SCAN+U single point with Bader charges (14 atoms, 200 k-points, spin-polarised): 18 s on 16 vCPUs (AMD EPYC)."]}}